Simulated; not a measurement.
{"what": "The passage of one Zn atom through monolayer h-BN with a single N vacancy.", "series": ["Metals through monolayer h-BN with a single N vacancy (the metal changes)", "Zn through openings in monolayer h-BN (the opening changes)"], "method": "Plane-wave PAW DFT in our DFT code, with a smooth cutoff about 510 eV, Gaussian smearing of 0.01 eV, a dipole correction and a search for lower electronic states at each minimum and top. Structures, and every value that names no other method, are from r²SCAN+rVV10 on Γ alone, at its own lattice constant. The values of HSE06+rVV10, rev-vdW-DF2, RPBE are single points at those structures, and not their own minima or saddles. HSE06's rVV10 has our DFT code's own fitted damping. RPBE has no dispersion. The periodic cell is neutral, with one guest, and the sheet free-standing, with no substrate, metal film or field. Energies are static, with no zero-point or thermal terms, and with collinear spin and no spin–orbit coupling.", "search": "The learned potential PET-MAD-S 1.6 proposed the structures: it dropped the atom on up to ten spots of each face (or of one, where they're alike) and put it at 16 random places in the sheet, all within 2.3 Å of the defect's middle, and relaxed 9 ways through, of which 3 had their minima relaxed in DFT. The minima and tops given here were then relaxed in r²SCAN+rVV10, with every atom free and the cell fixed, the tops by a climbing elastic band. The atom was also dropped into the widest channel in r²SCAN+rVV10 itself. The path is the lowest over all those hops, which may be joined through copies by symmetry. Hops that looked far lower than the highest weren't climbed. No path was tried on which the atom stays behind in place of one of the sheet's, so a lower route may exist.", "lab_check": "The barriers are unchecked, as we found no measured one for a metal's passage through a known opening. Against related measurements, mostly on supported sheets or bulk crystals, r²SCAN+rVV10 missed two of our marks. Taking a top under the free atom's energy plus 0.3 eV as passable, it gave 4 of 5 reported outcomes (3 of them inferred with DFT's help), but not the only one that was blocked, Au at bilayer silica. For K on graphene it gave a binding 46% (0.46 eV) stronger, and a height just over 7% lower, than those on graphite, against marks of 25% and 7%. It met our marks on 6 bond lengths in graphene's holes (1.2% off on average; 4 are EXAFS fits of N-doped carbon powders) and on adatoms' sites and magnetism (5 of 6 right, but not Co's site).", "known_errors": "The search can miss a lower path or minimum. A second one, with other random starts and twice the effort, moved 5 of 58 random cases' barriers by over 0.1 eV: one down by 0.4 eV (53%), and four up by 8 to 14%. Another learned potential led DFT to a barrier over 0.1 eV lower in 2 of 27 (by 4 to 5%), and to such a deeper minimum in 1 of 28 (by 7% of its binding). Cells about twice as large moved 10 barriers by 0.05 eV on average (1.5% of their mean, but 45% of the smallest), and their binding energies by up to 7%, though the cases that depend most on the k-mesh weren't among them. In 4 cases VASP, on the same structures, differed by up to 0.02 eV in the barrier (at most 8%) and up to 0.13 eV in the binding energy (29% of that one).", "definitions": "A minimum counts if the guest has pulled none of the sheet's atoms from its place and lies within 3.1 Å of the defect's axis, or else only where no other was found. A landing is the lowest such one that an atom dropped from that side relaxed into, which can lie within the sheet, or at which the proposed paths stopped at over 0.5 Å from the middle on that side, if the way from there has the same top. A barrier is the path's top over that landing, so it leaves out the energy to get away again afterwards. The binding energy is the free atom's and the empty sheet's, less that of the deepest minimum that counts, which needn't lie on the path. A height is over the sheet's middle plane, as that lies about the atom. The solid metal is hcp Zn.", "empty_sheet": {"cell": "B36N35", "unstrained_lattice_constant_A": 2.499, "faces_are_alike": false, "widest_straight_channel_radius_to_the_nuclei_A": 1.39, "buckling_A": 0.49, "cell_moment_muB": {"r²SCAN+rVV10": 1.0, "HSE06+rVV10": 1.0, "rev-vdW-DF2": 1.0, "RPBE": 1.0}, "highest_filled_and_lowest_empty_level_from_the_upper_vacuum_eV": {"r²SCAN+rVV10": [-3.67, -2.22], "HSE06+rVV10": [-3.92, -2.13]}, "about": "This is the lowest form that was found from starts near the plain cut. One whose atoms have hopped to other sites could be lower.", "largest_move_as_the_opening_relaxed_A": 0.35}, "free_atom_moment_muB": {"r²SCAN+rVV10": 0.0, "HSE06+rVV10": 0.0, "rev-vdW-DF2": 0.0, "RPBE": 0.0}, "energies": {"barrier_from_above_eV": {"r²SCAN+rVV10": 3.33, "HSE06+rVV10": 3.73, "rev-vdW-DF2": 3.6, "RPBE": 3.71}, "barrier_from_below_eV": {"r²SCAN+rVV10": 3.33, "HSE06+rVV10": 3.73, "rev-vdW-DF2": 3.6, "RPBE": 3.71}, "binding_energy_eV": {"r²SCAN+rVV10": 0.52, "HSE06+rVV10": 0.49, "rev-vdW-DF2": 0.31, "RPBE": 0.03}, "top_over_the_free_atom_eV": {"r²SCAN+rVV10": 2.81, "HSE06+rVV10": 3.24, "rev-vdW-DF2": 3.29, "RPBE": 3.68}, "deepest_minimum_over_the_solid_metal_eV": {"r²SCAN+rVV10": 1.17}, "top_over_the_solid_metal_eV": {"r²SCAN+rVV10": 4.5}, "deepest_minimum_over_an_adatom_on_the_perfect_sheet_eV": {"r²SCAN+rVV10": -0.38, "HSE06+rVV10": -0.35, "rev-vdW-DF2": -0.19, "RPBE": -0.13}, "top_over_an_adatom_on_the_perfect_sheet_eV": {"r²SCAN+rVV10": 2.95, "HSE06+rVV10": 3.38, "rev-vdW-DF2": 3.41, "RPBE": 3.58}}, "agreement": {"barrier_from_above": "The 4 functionals span 0.40 eV (12% of r²SCAN+rVV10's value), and agree on the sign.", "binding_energy": "The 4 functionals span 0.49 eV (94% of r²SCAN+rVV10's value), and agree on the sign.", "top_over_the_free_atom": "The 4 functionals span 0.87 eV (31% of r²SCAN+rVV10's value), and agree on the sign."}, "rates": {"about": "log₁₀ of the passages a second of an atom at the upper landing, by Arrhenius's law with an assumed, and not calculated, attempt frequency of 10¹³ per second. It leaves out getting away on the far side, and the atom's leaving by easier ways.", "at_100_C": {"r²SCAN+rVV10": -32.0, "HSE06+rVV10": -37.4, "rev-vdW-DF2": -35.6, "RPBE": -37.1, "spread_in_decades": 5.4}, "at_400_C": {"r²SCAN+rVV10": -11.9, "HSE06+rVV10": -14.9, "rev-vdW-DF2": -14.0, "RPBE": -14.8, "spread_in_decades": 3.0}}, "landing_from_above": {"height_A": 2.44, "nearest_neighbours_A": {"B": [2.22]}, "guest_hirshfeld_moment_muB": 0.53, "guest_bader_charge_e": 0.06, "largest_move_of_a_sheet_atom_A": 0.59, "cell_moment_muB": {"r²SCAN+rVV10": 1.0, "HSE06+rVV10": 1.0, "rev-vdW-DF2": 1.0, "RPBE": 1.0}, "highest_filled_and_lowest_empty_level_from_the_upper_vacuum_eV": {"r²SCAN+rVV10": [-3.91, -2.56], "HSE06+rVV10": [-4.09, -2.45]}}, "landing_from_below": {"height_A": -2.44, "nearest_neighbours_A": {"B": [2.22]}, "guest_hirshfeld_moment_muB": 0.53, "guest_bader_charge_e": 0.06, "largest_move_of_a_sheet_atom_A": 0.82, "cell_moment_muB": {"r²SCAN+rVV10": 1.0, "HSE06+rVV10": 1.0, "rev-vdW-DF2": 1.0, "RPBE": 1.0}, "highest_filled_and_lowest_empty_level_from_the_upper_vacuum_eV": {"r²SCAN+rVV10": [-3.7, -2.36], "HSE06+rVV10": [-3.9, -2.26]}}, "top_of_the_path": {"height_A": 0.93, "nearest_neighbours_A": {"B": [1.9, 2.06, 2.09]}, "guest_hirshfeld_moment_muB": 0.07, "guest_bader_charge_e": 0.35, "sheet_bonds_opened": ["B–N from 1.46 to 2.05 Å"], "largest_move_of_a_sheet_atom_A": 1.87, "cell_moment_muB": {"r²SCAN+rVV10": 1.0, "HSE06+rVV10": 1.0, "rev-vdW-DF2": 1.0, "RPBE": 1.0}, "highest_filled_and_lowest_empty_level_from_the_upper_vacuum_eV": {"r²SCAN+rVV10": [-3.9, -2.68], "HSE06+rVV10": [-4.12, -2.47]}, "energy_of_bending_the_sheet_alone_eV": 4.69}, "path": {"about": "From above to below, in r²SCAN+rVV10. Energies count from the landing from above, and the images' include the smearing's entropy.", "steps": [{"minimum_eV": 0.0, "height_A": 2.44, "nearest_neighbours_A": {"B": [2.22]}}, {"hop": "climbed", "top_eV": 3.33, "images_height_A": [2.44, 1.89, 0.93, 0.4, -0.58, -1.56, -2.27, -2.5, -2.44], "images_eV": [0.0, 0.22, 3.33, 2.78, 2.96, 1.96, 0.05, 0.14, 0.0], "images_cell_moment_muB": [1.0, 1.0, 1.0, 1.0, 1.0, 1.0, 1.0, 1.0, 1.0], "its_dips_relaxed": [{"minimum_eV": 2.78, "height_A": 0.41, "nearest_neighbours_A": {"N": [1.92], "B": [2.0, 2.04, 2.06]}}, {"minimum_eV": 0.0, "height_A": -2.44, "nearest_neighbours_A": {"B": [2.22]}}]}, {"minimum_eV": 0.0, "height_A": -2.44, "nearest_neighbours_A": {"B": [2.22]}}], "crosses_this_far_from_the_axis_A": 0.7}, "structures": {"about": "Cartesian positions in Å, from r²SCAN+rVV10, of the guest and of 24 of the sheet's atoms about its way.", "cell": [[14.996, 0.0, 0.0], [-7.498, 12.987, 0.0], [0.0, 0.0, 14.0]], "empty": ["B -1.09 0.70 0.12", "B -2.47 2.87 -0.01", "N -1.21 2.15 -0.03", "B 1.24 -3.60 -0.13", "B 0.00 -1.43 -0.35", "N 1.23 -2.14 -0.17", "B 1.09 0.70 0.12", "N 2.39 0.00 0.14", "B 0.00 2.91 -0.05", "N 1.21 2.15 -0.03", "N 0.00 4.34 -0.08", "B 2.47 -1.44 0.01", "N 3.73 -2.16 0.04", "B 3.68 0.71 0.12", "B 2.47 2.87 -0.01", "N 3.72 2.15 0.07", "N -3.73 -2.16 0.03", "B -3.68 0.71 0.12", "N -2.39 0.00 0.14", "N -3.72 2.15 0.07", "B -1.24 -3.60 -0.13", "N 0.00 -4.33 -0.15", "B -2.47 -1.44 0.00", "N -1.23 -2.14 -0.17"], "landing_from_above": ["Zn 0.31 0.17 2.55", "B -1.17 0.55 -0.12", "B -2.45 2.82 -0.09", "N -1.18 2.04 -0.08", "B 1.21 -3.53 -0.09", "B -0.11 -1.29 -0.12", "N 1.18 -2.04 -0.08", "B 1.32 0.76 0.66", "N 2.51 0.02 0.30", "B 0.03 2.84 0.07", "N 1.27 2.16 0.30", "N 0.01 4.29 0.00", "B 2.47 -1.40 0.07", "N 3.72 -2.14 -0.01", "B 3.76 0.73 0.18", "B 2.52 2.89 0.18", "N 3.77 2.18 0.19", "N -3.78 -2.18 -0.01", "B -3.74 0.70 -0.04", "N -2.49 -0.03 -0.04", "N -3.72 2.14 -0.08", "B -1.26 -3.59 -0.03", "N -0.01 -4.30 -0.07", "B -2.54 -1.47 -0.02", "N -1.27 -2.14 -0.04"], "landing_from_below": ["Zn -0.30 0.18 -2.54", "B -1.32 0.76 -0.66", "B -2.52 2.89 -0.18", "N -1.27 2.16 -0.30", "B 1.26 -3.59 0.04", "B 0.11 -1.29 0.12", "N 1.27 -2.14 0.04", "B 1.17 0.55 0.12", "N 2.49 -0.03 0.04", "B -0.02 2.84 -0.07", "N 1.18 2.04 0.08", "N -0.01 4.29 0.01", "B 2.54 -1.47 0.03", "N 3.78 -2.18 0.01", "B 3.74 0.70 0.03", "B 2.45 2.82 0.09", "N 3.72 2.14 0.07", "N -3.72 -2.14 0.00", "B -3.76 0.73 -0.18", "N -2.51 0.02 -0.30", "N -3.77 2.18 -0.19", "B -1.21 -3.53 0.09", "N 0.01 -4.30 0.08", "B -2.47 -1.40 -0.07", "N -1.18 -2.04 0.08"], "top_of_the_path": ["Zn 0.13 0.40 1.28", "B -1.33 0.69 -0.14", "B -2.51 2.88 -0.12", "N -1.25 2.13 -0.02", "B 1.23 -3.56 0.11", "B -0.07 -1.43 0.30", "N 1.23 -2.09 0.27", "B 1.93 0.73 1.79", "N 2.72 -0.06 0.87", "B 0.03 2.87 0.18", "N 1.22 2.17 0.52", "N -0.01 4.31 0.03", "B 2.54 -1.42 0.42", "N 3.75 -2.15 0.08", "B 3.84 0.71 0.37", "B 2.47 2.85 0.34", "N 3.76 2.15 0.31", "N -3.77 -2.17 -0.20", "B -3.79 0.72 -0.29", "N -2.54 -0.01 -0.27", "N -3.76 2.16 -0.24", "B -1.27 -3.60 0.03", "N -0.01 -4.30 0.05", "B -2.54 -1.46 -0.14", "N -1.28 -2.15 0.07"]}, "run_times": ["relaxation with r²SCAN+rVV10 in our DFT code (2 atoms): 4 s on 8 vCPUs (AMD EPYC).", "starting structures, relaxed by the learned potential PET-MAD-S 1.6 (71 atoms): 65 s on 4 vCPUs (AMD EPYC).", "r²SCAN+rVV10 relaxations in our DFT code, with searches for lower electronic states, 26 runs (71 to 72 atoms): 63 to 224 s each on 16 vCPUs (AMD EPYC, Intel Xeon).", "a search for resting places and paths, by the learned potential PET-MAD-S 1.6 (72 atoms): 671 s on 8 vCPUs (AMD EPYC).", "r²SCAN+rVV10 climbing elastic band in our DFT code, with a search for lower electronic states at its top, 4 runs (72 atoms): 751 to 1,704 s each on 16 vCPUs (AMD EPYC, Intel Xeon).", "single points in our DFT code, with searches for lower electronic states, by r²SCAN+rVV10, rev-vdW-DF2, RPBE, 5 runs (1 to 72 atoms): 21 to 327 s each on 16 vCPUs (AMD EPYC, Intel Xeon).", "HSE06+rVV10 single point in our DFT code, started from r²SCAN+rVV10's, with searches for lower electronic states, 5 runs (1 to 72 atoms): 15 to 21 s each on one H200.", "single points in our DFT code, with searches for lower electronic states, by r²SCAN+rVV10 (71 atoms): 48 s on 16 vCPUs (AMD EPYC).", "r²SCAN+rVV10 relaxation of the solid metal in our DFT code (2 atoms): 8 s on 8 vCPUs (AMD EPYC)."]}